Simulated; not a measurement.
{"material": "amorphous SiO₂/largely crystalline HfO₂ with an oxide layer of 75% B and 25% Pm", "family": "dipole layers between amorphous silica and largely crystalline hafnia", "design": {"dopant": "B", "codopant": "Pm", "share": 25}, "added_cations_1e14_per_cm2": {"B": 5.44, "Pm": 1.81}, "method": "Learned potentials made this structure. NEP89 quenched the two films, and PET-MAD relaxed them, and then, with every mass set to 25 u, melted the middle of the stack at 5000 K, held it at 3200 K for 4.5 ps, cooled it to 1400 K in 9 ps and then to 100 K, and relaxed it. r²SCAN in our DFT code at 500 eV (PAW, Γ point, dipole correction) then relaxed it for up to 12 steps, towards 0.12 eV/Å. Atoms tagged 0 stayed where the potentials put them, and those tagged 2 moved as one body. The undoped stacks' and crystalline oxides' values were calculated beforehand in our DFT code, with the same PAW files. A threshold shift is the vacuum step of a blank, which is the same stack with a layer of HfO₂, less this stack's. The learned potential is poor for open 4f shells, so it melted La in place of Pm, and only the DFT relaxation tells the two apart. There Pm is trivalent, with its 4f electrons held in the core, so their levels are left out of the gap.", "check_against_measurements": "This method missed its check: for six elements, differences between mean shifts were 0.32 V off, where 0.25 was allowed and predicting no change gives 0.44. That supports a large change's direction, and not its size. The other quantities are unchecked. No measured shift was compared for B. No measured shift was compared for Pm.", "limits": "There is no silicon channel, gate metal or fixed charge, and the layer was put at the interface by hand. The potentials have no explicit long-range electrostatics. PET-MAD's energies favour large dipoles more than r²SCAN's do, so it probably exaggerates differences between layers. The slab's free faces can set its gap. The melt's height is fixed by an assumed volume for each oxide, which the added thickness mostly repeats.", "note": "This is one small glass. Its step scatters from glass to glass by 0.6 to 1.2 V, depending on the layer, so only the mean of many is a prediction. A state's shares are as our DFT code divides it among the atoms, and another division would give other shares.", "caution": "Some of these results are doubtful; see the notes after them.", "zero_of_the_shifts": "The blank only adds HfO₂ to HfO₂, which should shift nothing, yet its vacuum step lies 0.26 ± 0.05 V from that of the stack with no layer, for an unknown cause. So the zero of these shifts is unsure by about that much, and those from the blank were mostly more negative than the measured ones.", "threshold_shift_of_all_cells_V": {"mean": -0.311, "standard_error": 0.077, "cells": 128, "mean_from_the_stack_with_no_layer": -0.047}, "r2SCAN": {"vacuum_step_hafnia_less_silica_eV": -1.722, "slab_gap_eV": 3.524, "highest_filled_state_shares": {"O": 0.95, "Si": 0.03, "Hf": 0.0, "Pm": 0.01, "B": 0.01}, "lowest_empty_state_shares": {"O": 0.43, "Si": 0.0, "Hf": 0.57, "Pm": 0.0, "B": 0.0}, "threshold_shift_V": 0.042, "largest_force_left_eV_per_angstrom": 0.54, "dopants": {"B": {"effective_coordination_number": 2.96, "oxygen_bond_angstrom": 1.364, "share_of_its_oxygens_on_Si": 0.4, "share_of_its_oxygens_on_Hf": 0.47}, "Pm": {"effective_coordination_number": 4.6, "oxygen_bond_angstrom": 2.302, "share_of_its_oxygens_on_Si": 0.36, "share_of_its_oxygens_on_Hf": 0.55}}, "Si_O_Si_bridges": 40, "oxygens_on_one_Si": 16, "O_O_bonds": 0}, "structure_from_the_learned_potentials": {"cell_angstrom": [10.5, 10.5, 29.0], "elements": "O O Si O O Si O Si Si O O O Si O O O O O O O O O O Si O O O O O Si Si O Si Si O O O O Si O O O O Si Si O Si Si Si O O Si Si O Si O O O Si O O O Si O Si O O Si O O O Si O O Hf O O O Hf O Hf O O O O O O Hf O O Hf O O O O O Hf O Hf O Hf O Hf O Hf Hf O Hf Hf Hf O Hf O O Hf O O Hf O Hf O Hf O O O O O O O O Hf Hf O Hf O O O O Hf O Hf O O O O O O O Pm B O O O B O O Pm B O B B O B O", "tags": "10111001000001111011110001100110010111100010001010000010110100100001101012122121121112211211112112221122221222212121212211221221111211122221121211111111111111111111", "positions_angstrom": [[6.641, 7.22, 11.197], [4.267, 9.809, 8.818], [2.72, 8.804, 11.939], [1.452, 1.811, 12.828], [1.452, 9.726, 12.427], [1.011, 0.326, 6.771], [6.202, 9.382, 6.898], [8.677, 0.31, 11.632], [4.406, 6.244, 7.24], [1.91, 1.123, 5.67], [3.037, 5.492, 7.63], [6.726, 3.792, 5.21], [10.164, 8.204, 6.658], [1.14, 6.449, 9.96], [10.168, 0.737, 11.143], [9.349, 10.232, 15.651], [8.441, 3.674, 11.507], [7.624, 4.59, 7.628], [2.261, 0.751, 10.424], [8.756, 0.265, 13.231], [3.016, 5.0, 19.07], [2.519, 8.719, 10.304], [8.337, 10.475, 7.888], [10.288, 6.881, 9.2], [7.386, 8.302, 8.937], [1.85, 4.0, 9.386], [8.285, 9.318, 11.183], [5.408, 3.419, 7.492], [9.9, 5.67, 8.194], [0.03, 9.414, 16.38], [8.143, 10.35, 14.639], [10.489, 1.35, 7.476], [3.357, 1.663, 6.196], [1.608, 5.024, 10.647], [8.288, 2.269, 6.557], [0.539, 4.682, 11.781], [3.087, 5.152, 11.406], [0.476, 5.179, 14.981], [7.849, 7.985, 10.425], [9.252, 4.658, 5.706], [2.946, 2.609, 7.477], [0.332, 9.541, 6.045], [4.122, 9.466, 12.323], [2.288, 4.052, 7.806], [7.985, 3.82, 6.238], [8.599, 2.178, 9.192], [7.737, 2.737, 10.452], [4.647, 9.438, 7.277], [2.732, 10.043, 9.381], [0.233, 6.815, 6.023], [1.908, 10.267, 7.995], [6.268, 4.406, 8.481], [8.918, 1.454, 7.795], [4.84, 5.424, 5.874], [2.614, 3.927, 17.855], [10.433, 8.205, 8.272], [2.561, 7.346, 12.66], [6.474, 3.618, 9.869], [7.622, 9.087, 7.552], [9.141, 7.004, 10.365], [4.16, 0.255, 6.424], [5.475, 5.844, 8.448], [1.206, 0.662, 11.694], [4.175, 7.852, 7.03], [10.364, 5.351, 6.662], [8.543, 8.26, 6.499], [1.026, 4.237, 6.804], [3.485, 6.017, 12.698], [5.075, 6.329, 12.749], [4.233, 2.712, 5.28], [7.446, 1.29, 11.204], [5.255, 3.833, 5.895], [7.182, 9.023, 14.449], [6.735, 0.746, 23.73], [6.479, 2.443, 19.504], [6.738, 4.245, 23.739], [1.484, 0.744, 23.73], [4.646, 10.385, 15.906], [2.779, 9.486, 23.361], [5.287, 7.763, 20.148], [8.361, 5.424, 20.055], [9.505, 2.494, 21.97], [8.103, 8.148, 19.739], [9.48, 6.101, 18.537], [0.067, 0.837, 19.997], [9.177, 7.746, 23.782], [6.783, 5.992, 21.778], [10.118, 2.642, 19.128], [6.982, 3.872, 14.696], [6.78, 9.496, 21.772], [4.934, 5.979, 19.292], [6.512, 8.778, 17.699], [4.683, 6.642, 17.542], [0.28, 7.784, 20.152], [6.784, 2.502, 21.776], [1.158, 10.441, 16.862], [0.982, 6.064, 19.334], [1.532, 5.99, 21.778], [2.782, 2.49, 23.364], [6.736, 7.747, 23.731], [9.643, 9.542, 19.644], [10.383, 4.49, 20.217], [8.031, 9.492, 23.356], [4.252, 9.488, 21.97], [0.118, 0.744, 22.256], [8.032, 2.492, 23.36], [5.525, 4.132, 20.084], [8.032, 5.993, 23.363], [2.781, 5.988, 23.365], [0.117, 7.743, 22.257], [3.925, 7.74, 23.788], [4.543, 8.536, 16.865], [3.93, 4.238, 23.79], [3.529, 9.653, 18.066], [5.366, 7.74, 22.26], [1.506, 6.792, 17.634], [4.254, 5.99, 21.977], [3.021, 0.674, 16.83], [1.484, 7.74, 23.733], [0.121, 4.243, 22.26], [8.011, 0.262, 19.443], [6.439, 9.49, 19.638], [9.176, 0.74, 23.781], [9.503, 9.494, 21.964], [6.96, 5.951, 18.703], [3.924, 0.735, 23.783], [1.534, 2.5, 21.777], [2.851, 4.763, 16.411], [8.249, 3.471, 19.68], [5.349, 2.734, 13.316], [8.057, 7.412, 17.71], [5.371, 4.242, 22.264], [3.122, 5.37, 14.19], [7.878, 2.649, 16.084], [0.429, 8.168, 15.462], [4.257, 2.492, 21.976], [1.53, 9.491, 21.774], [9.18, 4.241, 23.784], [5.366, 0.74, 22.258], [6.552, 2.658, 17.576], [1.747, 6.703, 15.703], [1.487, 4.242, 23.738], [5.489, 0.75, 20.07], [9.504, 5.993, 21.974], [4.716, 3.889, 15.274], [9.306, 2.258, 17.452], [3.272, 2.459, 17.747], [1.026, 3.788, 18.125], [4.916, 0.548, 13.71], [6.28, 6.847, 12.442], [2.757, 1.123, 14.733], [9.691, 8.849, 17.72], [7.262, 6.863, 13.458], [7.451, 7.664, 14.58], [7.922, 7.136, 15.717], [1.367, 2.946, 14.953], [9.201, 4.98, 13.03], [1.826, 1.93, 14.152], [7.18, 1.03, 15.147], [5.71, 3.517, 14.327], [0.302, 3.82, 15.016], [3.32, 7.856, 15.484], [3.612, 4.604, 15.253], [9.52, 3.361, 14.91]]}, "structure_after_r2SCAN": {"cell_angstrom": [10.5, 10.5, 29.0], "elements": "O O Si O O Si O Si Si O O O Si O O O O O O O O O O Si O O O O O Si Si O Si Si O O O O Si O O O O Si Si O Si Si Si O O Si Si O Si O O O Si O O O Si O Si O O Si O O O Si O O Hf O O O Hf O Hf O O O O O O Hf O O Hf O O O O O Hf O Hf O Hf O Hf O Hf Hf O Hf Hf Hf O Hf O O Hf O O Hf O Hf O Hf O O O O O O O O Hf Hf O Hf O O O O Hf O Hf O O O O O O O Pm B O O O B O O Pm B O B B O B O", "tags": "10111001000001111011110001100110010111100010001010000010110100100001101012122121121112211211112112221122221222212121212211221221111211122221121211111111111111111111", "positions_angstrom": [[6.914, 7.984, 11.424], [4.267, 9.809, 8.818], [2.874, 9.061, 11.947], [1.965, 2.116, 12.64], [1.635, 10.03, 12.43], [1.011, 0.326, 6.771], [6.202, 9.382, 6.898], [9.022, 0.519, 11.458], [4.406, 6.244, 7.24], [1.91, 1.123, 5.67], [3.037, 5.492, 7.63], [6.726, 3.792, 5.21], [10.164, 8.204, 6.658], [1.177, 6.497, 9.899], [10.458, 1.173, 11.145], [9.729, 10.425, 15.429], [8.568, 4.023, 11.267], [7.624, 4.59, 7.628], [2.462, 0.912, 10.308], [9.152, -0.112, 12.94], [3.601, 5.126, 18.754], [2.52, 8.852, 10.353], [8.337, 10.475, 7.888], [10.288, 6.881, 9.2], [7.386, 8.302, 8.937], [1.887, 4.023, 9.397], [8.743, 9.734, 10.55], [5.408, 3.419, 7.492], [9.9, 5.67, 8.194], [0.511, 9.608, 16.049], [8.515, 10.282, 14.391], [10.489, 1.35, 7.476], [3.357, 1.663, 6.196], [1.718, 5.12, 10.606], [8.288, 2.269, 6.557], [0.747, 4.802, 11.826], [3.246, 5.408, 11.208], [0.8, 5.316, 14.79], [8.073, 8.301, 10.361], [9.252, 4.658, 5.706], [2.946, 2.609, 7.477], [0.332, 9.541, 6.045], [4.275, 9.761, 12.232], [2.288, 4.052, 7.806], [7.985, 3.82, 6.238], [8.599, 2.178, 9.192], [7.846, 2.899, 10.444], [4.647, 9.438, 7.277], [2.763, 10.107, 9.357], [0.233, 6.815, 6.023], [1.908, 10.267, 7.995], [6.268, 4.406, 8.481], [8.918, 1.454, 7.795], [4.84, 5.424, 5.874], [3.182, 4.068, 17.536], [10.433, 8.205, 8.272], [2.783, 7.572, 12.648], [6.474, 3.602, 9.866], [7.622, 9.087, 7.552], [9.195, 7.128, 10.396], [4.16, 0.255, 6.424], [5.475, 5.844, 8.448], [1.499, 0.949, 11.626], [4.175, 7.852, 7.03], [10.364, 5.351, 6.662], [8.543, 8.26, 6.499], [1.026, 4.237, 6.804], [3.73, 6.253, 12.476], [5.314, 6.58, 12.439], [4.233, 2.712, 5.28], [7.734, 1.556, 11.439], [5.255, 3.833, 5.895], [7.576, 8.932, 14.386], [7.348, 0.853, 23.399], [7.099, 2.495, 19.161], [7.352, 4.352, 23.409], [2.097, 0.851, 23.4], [5.126, 10.469, 15.493], [3.393, 9.593, 23.031], [5.884, 7.87, 19.827], [8.923, 5.475, 19.75], [10.118, 2.601, 21.64], [8.68, 8.296, 19.414], [10.04, 6.204, 18.267], [0.655, 0.946, 19.663], [9.79, 7.853, 23.452], [7.396, 6.099, 21.448], [10.715, 2.749, 18.79], [7.588, 3.913, 14.503], [7.393, 9.602, 21.442], [5.53, 6.089, 18.966], [7.098, 8.889, 17.359], [5.283, 6.791, 17.246], [0.862, 7.903, 19.827], [7.398, 2.609, 21.446], [1.677, 10.624, 16.468], [1.543, 6.179, 18.998], [2.145, 6.097, 21.448], [3.395, 2.596, 23.034], [7.349, 7.854, 23.401], [10.224, 9.662, 19.327], [10.961, 4.587, 19.896], [8.645, 9.599, 23.026], [4.865, 9.595, 21.64], [0.731, 0.85, 21.926], [8.646, 2.599, 23.03], [6.169, 4.222, 19.74], [8.646, 6.1, 23.033], [3.394, 6.094, 23.035], [0.73, 7.85, 21.927], [4.538, 7.847, 23.458], [5.097, 8.657, 16.509], [4.543, 4.345, 23.46], [4.115, 9.793, 17.726], [5.979, 7.847, 21.93], [1.984, 6.948, 17.297], [4.868, 6.097, 21.647], [3.567, 0.802, 16.505], [2.097, 7.846, 23.403], [0.734, 4.35, 21.93], [8.572, 0.406, 19.117], [7.018, 9.598, 19.297], [9.79, 0.847, 23.451], [10.117, 9.601, 21.634], [7.55, 6.058, 18.401], [4.538, 0.842, 23.453], [2.148, 2.606, 21.446], [3.395, 4.943, 16.134], [8.849, 3.543, 19.307], [5.71, 3.03, 13.288], [8.637, 7.505, 17.425], [5.984, 4.349, 21.934], [3.465, 5.485, 13.919], [8.464, 2.554, 15.758], [0.898, 8.387, 15.092], [4.87, 2.599, 21.646], [2.144, 9.598, 21.444], [9.793, 4.348, 23.454], [5.979, 0.847, 21.928], [7.123, 2.65, 17.221], [2.15, 6.859, 15.368], [2.101, 4.349, 23.408], [6.062, 0.85, 19.754], [10.118, 6.1, 21.644], [5.441, 4.607, 15.016], [9.908, 2.318, 17.128], [3.854, 2.604, 17.399], [1.598, 3.929, 17.809], [5.363, 0.828, 13.411], [6.528, 7.131, 12.39], [3.351, 1.411, 14.461], [10.258, 8.985, 17.402], [7.494, 6.768, 13.369], [7.905, 7.582, 14.423], [8.578, 7.058, 15.451], [1.887, 3.165, 14.79], [9.381, 4.991, 13.009], [2.373, 2.215, 13.947], [7.578, 1.047, 14.691], [6.239, 3.83, 14.197], [0.768, 3.954, 14.754], [3.814, 7.895, 15.241], [4.161, 4.941, 14.994], [10.05, 3.348, 14.57]]}, "notes_on_the_results": {"known_limit": "Where our DFT code holds a lanthanide's 4f shell in the core, it uses pslibrary's PAW files with an added f projector. That projector was set by agreement with VASP, so a repeat in VASP isn't wholly independent. "}, "run_times": ["melt and quench of 2 cells with the learned potential PET-MAD, 64 runs (164 atoms): 3,337 to 7,454 s each on 4 vCPUs (AMD EPYC).", "r²SCAN relaxation in our DFT code, 128 runs (164 atoms): 127 to 736 s each on 16 vCPUs (AMD EPYC, Intel Xeon).", "HSE06 single point in our DFT code, 4 runs (164 atoms): 388 to 731 s each on 16 vCPUs (AMD EPYC, Intel Xeon)."]}